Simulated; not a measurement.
{"material": "amorphous Ga₀.₇Al₀.₃O₁.₅ on 4H-SiC", "family": "amorphous insulators on GaN and silicon carbide", "design": {"channel": "4H-SiC", "host": "Ga", "guest": "Al", "share": 0.3, "nitrogen": 0}, "what": "one periodic stack of amorphous Ga₀.₇Al₀.₃O₁.₅ and 4H-SiC(0001), with two interfaces", "formula": "Al14Ga32C120H24O81Si120", "method": "Quenched from the melt with the learned potential PET-MAD, and partly relaxed in r²SCAN with the channel's inner planes held. The barriers use this stack's line-up, HSE06 edges for the channel, and dielectric-dependent PBE0 edges for the vibrating glass. The channel is two mirrored halves, whose backs are capped with hydrogen and face each other across a gap.", "check_against_measurements": {"summary": "Barriers for holes were compared with 18 photoemission values from three groups, mostly of simple oxides on GaN. A change of insulator within one group's values was 0.63 eV off, against 1.03 eV for predicting no change, but among the metal oxides alone it was hardly better than predicting no change. Barriers for electrons failed the same check (1.6 eV off, no better than no change), and oxynitrides, the interface's own dipole and the other properties are unchecked.", "properties": {"barrier for holes": {"bar": "missed, with an error in a change of 0.63 eV, where 0.5 was allowed and predicting no change gives 1.03", "least_change_taken_as_resolved": "0.65 eV"}}, "failed": {"barrier for electrons": "an error in a change of 1.63 eV, against a bar of 0.50 and 1.60 for predicting no change"}}, "known_limit": "Against 12 measured cases on GaN and SiC, ten of this method's conduction edges were within about 0.8 eV, as often high as low. MgO's was about 3 eV too low, and that of an oxide of Al and Ti 1.5 eV too high. So a change in the barrier for electrons between insulators was no better than predicting none.", "caveats": ["By our own rule, a cell is partly crystallised if its cations' strongest Bragg peak is over half a perfect crystal's. Glassy ones have 0.15 to 0.4 of it, and some lie between.", "The hybrid's gaps of these glasses can miss those of real films by about 2 eV either way. Silica's is 9.9 eV against a measured 8.9 (Afanas'ev and Stesmans, 2000), and MgO's barriers on GaN are 2.3 eV for holes and 0.1 for electrons, against a measured 1.2 and 2.8 (Supardan and colleagues, 2019)."], "quench_ps": 14.4, "partly_crystallised": false, "strongest_bragg_peak_of_the_cations": 0.312, "barriers_ev": {"electrons": -0.386, "holes": 2.628}, "r2scan_gap_at_one_k_point_ev": 2.274, "largest_force_left_ev_angstrom": 0.116, "structure_from_learned_potential": {"lattice_angstrom": [[9.228, 5.328, 0.0], [-9.228, 5.328, 0.0], [0.0, 0.0, 44.684]], "sites_fractional": [["Si", 0.9916, 0.4992, 0.6147], ["Si", 0.165, 0.8418, 0.6142], ["Si", 0.9941, 0.0015, 0.6131], ["Si", 0.1627, 0.34, 0.6141], ["Si", 0.3323, 0.6708, 0.6144], ["Si", 0.3329, 0.1714, 0.6128], ["Si", 0.4943, 0.5009, 0.6131], ["Si", 0.6635, 0.8336, 0.613], ["Si", 0.4949, 0.003, 0.6133], ["Si", 0.664, 0.3411, 0.6133], ["Si", 0.8333, 0.669, 0.6126], ["Si", 0.8301, 0.1678, 0.6136], ["C", 0.163, 0.6693, 0.6017], ["C", 0.3309, 0.0038, 0.5987], ["C", 0.1636, 0.1707, 0.6005], ["C", 0.3302, 0.5041, 0.5994], ["C", 0.4976, 0.8362, 0.5996], ["C", 0.4971, 0.337, 0.5984], ["C", 0.6639, 0.6671, 0.5997], ["C", 0.8285, 0.0012, 0.5988], ["C", 0.6639, 0.1707, 0.6004], ["C", 0.8315, 0.5029, 0.5985], ["C", 0.998, 0.8367, 0.5989], ["C", 0.9956, 0.3354, 0.5995], ["Si", 0.1658, 0.6669, 0.558], ["Si", 0.3328, 0.0005, 0.5569], ["Si", 0.1661, 0.1675, 0.5575], ["Si", 0.3327, 0.5007, 0.5571], ["Si", 0.4994, 0.8337, 0.5572], ["Si", 0.4996, 0.334, 0.5567], ["Si", 0.6662, 0.6665, 0.5571], ["Si", 0.8324, 0.0002, 0.5569], ["Si", 0.6662, 0.1674, 0.5575], ["Si", 0.8332, 0.5003, 0.5568], ["Si", 0.9999, 0.8339, 0.5569], ["Si", 0.9992, 0.3338, 0.5573], ["C", 0.1667, 0.5, 0.543], ["C", 0.3333, 0.8333, 0.543], ["C", 0.1667, 1.0, 0.543], ["C", 0.3333, 0.3333, 0.543], ["C", 0.5, 0.6667, 0.543], ["C", 0.5, 0.1667, 0.543], ["C", 0.6667, 0.5, 0.543], ["C", 0.8333, 0.8333, 0.543], ["C", 0.6667, 1.0, 0.543], ["C", 0.8333, 0.3333, 0.543], ["C", 0.0, 0.6667, 0.543], ["C", 0.0, 0.1667, 0.543], ["Si", 0.1667, 0.5, 0.5006], ["Si", 0.3333, 0.8333, 0.5006], ["Si", 0.1667, 1.0, 0.5006], ["Si", 0.3333, 0.3333, 0.5006], ["Si", 0.5, 0.6667, 0.5006], ["Si", 0.5, 0.1667, 0.5006], ["Si", 0.6667, 0.5, 0.5006], ["Si", 0.8333, 0.8333, 0.5006], ["Si", 0.6667, 1.0, 0.5006], ["Si", 0.8333, 0.3333, 0.5006], ["Si", 0.0, 0.6667, 0.5006], ["Si", 0.0, 0.1667, 0.5006], ["C", 0.1667, 0.6667, 0.4865], ["C", 0.3333, 0.0, 0.4865], ["C", 0.1667, 0.1667, 0.4865], ["C", 0.3333, 0.5, 0.4865], ["C", 0.5, 0.8333, 0.4865], ["C", 0.5, 0.3333, 0.4865], ["C", 0.6667, 0.6667, 0.4865], ["C", 0.8333, 0.0, 0.4865], ["C", 0.6667, 0.1667, 0.4865], ["C", 0.8333, 0.5, 0.4865], ["C", 0.0, 0.8333, 0.4865], ["C", 0.0, 0.3333, 0.4865], ["Si", 0.1667, 0.6667, 0.4442], ["Si", 0.3333, 0.0, 0.4442], ["Si", 0.1667, 0.1667, 0.4442], ["Si", 0.3333, 0.5, 0.4442], ["Si", 0.5, 0.8333, 0.4442], ["Si", 0.5, 0.3333, 0.4442], ["Si", 0.6667, 0.6667, 0.4442], ["Si", 0.8333, 0.0, 0.4442], ["Si", 0.6667, 0.1667, 0.4442], ["Si", 0.8333, 0.5, 0.4442], ["Si", 0.0, 0.8333, 0.4442], ["Si", 0.0, 0.3333, 0.4442], ["C", 1.0, 0.5, 0.4303], ["C", 0.1667, 0.8333, 0.4303], ["C", 0.0, 0.0, 0.4303], ["C", 0.1667, 0.3333, 0.4303], ["C", 0.3333, 0.6667, 0.4303], ["C", 0.3333, 0.1667, 0.4303], ["C", 0.5, 0.5, 0.4303], ["C", 0.6667, 0.8333, 0.4303], ["C", 0.5, 1.0, 0.4303], ["C", 0.6667, 0.3333, 0.4303], ["C", 0.8333, 0.6667, 0.4303], ["C", 0.8333, 0.1667, 0.4303], ["Si", 1.0, 0.5, 0.3879], ["Si", 0.1667, 0.8333, 0.3879], ["Si", 0.0, 0.0, 0.3879], ["Si", 0.1667, 0.3333, 0.3879], ["Si", 0.3333, 0.6667, 0.3879], ["Si", 0.3333, 0.1667, 0.3879], ["Si", 0.5, 0.5, 0.3879], ["Si", 0.6667, 0.8333, 0.3879], ["Si", 0.5, 1.0, 0.3879], ["Si", 0.6667, 0.3333, 0.3879], ["Si", 0.8333, 0.6667, 0.3879], ["Si", 0.8333, 0.1667, 0.3879], ["C", 0.1667, 0.6667, 0.3738], ["C", 0.3333, 0.0, 0.3738], ["C", 0.1667, 0.1667, 0.3738], ["C", 0.3333, 0.5, 0.3738], ["C", 0.5, 0.8333, 0.3738], ["C", 0.5, 0.3333, 0.3738], ["C", 0.6667, 0.6667, 0.3738], ["C", 0.8333, 0.0, 0.3738], ["C", 0.6667, 0.1667, 0.3738], ["C", 0.8333, 0.5, 0.3738], ["C", 0.0, 0.8333, 0.3738], ["C", 0.0, 0.3333, 0.3738], ["H", 0.1667, 0.6667, 0.3498], ["H", 0.3333, 0.0, 0.3498], ["H", 0.1667, 0.1667, 0.3498], ["H", 0.3333, 0.5, 0.3498], ["H", 0.5, 0.8333, 0.3498], ["H", 0.5, 0.3333, 0.3498], ["H", 0.6667, 0.6667, 0.3498], ["H", 0.8333, 0.0, 0.3498], ["H", 0.6667, 0.1667, 0.3498], ["H", 0.8333, 0.5, 0.3498], ["H", 0.0, 0.8333, 0.3498], ["H", 0.0, 0.3333, 0.3498], ["Si", 0.0047, 0.5, 0.0013], ["Si", 0.1708, 0.8306, 0.9986], ["Si", 0.0032, 0.0002, 0.9981], ["Si", 0.1703, 0.3313, 0.001], ["Si", 0.3384, 0.6656, 0.0016], ["Si", 0.3356, 0.1648, 0.9998], ["Si", 0.5015, 0.5006, 0.001], ["Si", 0.6675, 0.8331, 0.0014], ["Si", 0.5036, 0.0008, 0.0], ["Si", 0.6705, 0.3373, 0.9995], ["Si", 0.8326, 0.668, 0.9981], ["Si", 0.834, 0.1662, 0.0003], ["C", 0.1704, 0.6668, 0.0146], ["C", 0.335, 0.9977, 0.0135], ["C", 0.1684, 0.1644, 0.014], ["C", 0.3348, 0.4981, 0.0152], ["C", 0.5025, 0.8342, 0.0148], ["C", 0.5019, 0.3332, 0.0138], ["C", 0.6684, 0.6673, 0.0144], ["C", 0.8359, 0.0002, 0.0136], ["C", 0.6692, 0.169, 0.0139], ["C", 0.8373, 0.5032, 0.0133], ["C", 0.003, 0.8328, 0.0121], ["C", 0.0013, 0.3311, 0.0141], ["Si", 0.1672, 0.6672, 0.0566], ["Si", 0.3332, 0.9993, 0.056], ["Si", 0.1668, 0.1659, 0.0561], ["Si", 0.3335, 0.4995, 0.0569], ["Si", 0.5004, 0.8337, 0.0567], ["Si", 0.5002, 0.3331, 0.0561], ["Si", 0.6672, 0.6668, 0.0565], ["Si", 0.8341, 0.0002, 0.0562], ["Si", 0.6671, 0.1672, 0.0562], ["Si", 0.8339, 0.5009, 0.0559], ["Si", 0.0007, 0.8333, 0.0553], ["Si", 0.9999, 0.3326, 0.0565], ["C", 0.1667, 0.5, 0.0703], ["C", 0.3333, 0.8333, 0.0703], ["C", 0.1667, 1.0, 0.0703], ["C", 0.3333, 0.3333, 0.0703], ["C", 0.5, 0.6667, 0.0703], ["C", 0.5, 0.1667, 0.0703], ["C", 0.6667, 0.5, 0.0703], ["C", 0.8333, 0.8333, 0.0703], ["C", 0.6667, 1.0, 0.0703], ["C", 0.8333, 0.3333, 0.0703], ["C", 0.0, 0.6667, 0.0703], ["C", 0.0, 0.1667, 0.0703], ["Si", 0.1667, 0.5, 0.1127], ["Si", 0.3333, 0.8333, 0.1127], ["Si", 0.1667, 1.0, 0.1127], ["Si", 0.3333, 0.3333, 0.1127], ["Si", 0.5, 0.6667, 0.1127], ["Si", 0.5, 0.1667, 0.1127], ["Si", 0.6667, 0.5, 0.1127], ["Si", 0.8333, 0.8333, 0.1127], ["Si", 0.6667, 1.0, 0.1127], ["Si", 0.8333, 0.3333, 0.1127], ["Si", 0.0, 0.6667, 0.1127], ["Si", 0.0, 0.1667, 0.1127], ["C", 0.1667, 0.6667, 0.1268], ["C", 0.3333, 0.0, 0.1268], ["C", 0.1667, 0.1667, 0.1268], ["C", 0.3333, 0.5, 0.1268], ["C", 0.5, 0.8333, 0.1268], ["C", 0.5, 0.3333, 0.1268], ["C", 0.6667, 0.6667, 0.1268], ["C", 0.8333, 0.0, 0.1268], ["C", 0.6667, 0.1667, 0.1268], ["C", 0.8333, 0.5, 0.1268], ["C", 0.0, 0.8333, 0.1268], ["C", 0.0, 0.3333, 0.1268], ["Si", 0.1667, 0.6667, 0.1691], ["Si", 0.3333, 0.0, 0.1691], ["Si", 0.1667, 0.1667, 0.1691], ["Si", 0.3333, 0.5, 0.1691], ["Si", 0.5, 0.8333, 0.1691], ["Si", 0.5, 0.3333, 0.1691], ["Si", 0.6667, 0.6667, 0.1691], ["Si", 0.8333, 0.0, 0.1691], ["Si", 0.6667, 0.1667, 0.1691], ["Si", 0.8333, 0.5, 0.1691], ["Si", 0.0, 0.8333, 0.1691], ["Si", 0.0, 0.3333, 0.1691], ["C", 1.0, 0.5, 0.183], ["C", 0.1667, 0.8333, 0.183], ["C", 0.0, 0.0, 0.183], ["C", 0.1667, 0.3333, 0.183], ["C", 0.3333, 0.6667, 0.183], ["C", 0.3333, 0.1667, 0.183], ["C", 0.5, 0.5, 0.183], ["C", 0.6667, 0.8333, 0.183], ["C", 0.5, 1.0, 0.183], ["C", 0.6667, 0.3333, 0.183], ["C", 0.8333, 0.6667, 0.183], ["C", 0.8333, 0.1667, 0.183], ["Si", 1.0, 0.5, 0.2254], ["Si", 0.1667, 0.8333, 0.2254], ["Si", 0.0, 0.0, 0.2254], ["Si", 0.1667, 0.3333, 0.2254], ["Si", 0.3333, 0.6667, 0.2254], ["Si", 0.3333, 0.1667, 0.2254], ["Si", 0.5, 0.5, 0.2254], ["Si", 0.6667, 0.8333, 0.2254], ["Si", 0.5, 1.0, 0.2254], ["Si", 0.6667, 0.3333, 0.2254], ["Si", 0.8333, 0.6667, 0.2254], ["Si", 0.8333, 0.1667, 0.2254], ["C", 0.1667, 0.6667, 0.2395], ["C", 0.3333, 0.0, 0.2395], ["C", 0.1667, 0.1667, 0.2395], ["C", 0.3333, 0.5, 0.2395], ["C", 0.5, 0.8333, 0.2395], ["C", 0.5, 0.3333, 0.2395], ["C", 0.6667, 0.6667, 0.2395], ["C", 0.8333, 0.0, 0.2395], ["C", 0.6667, 0.1667, 0.2395], ["C", 0.8333, 0.5, 0.2395], ["C", 0.0, 0.8333, 0.2395], ["C", 0.0, 0.3333, 0.2395], ["H", 0.1667, 0.6667, 0.2635], ["H", 0.3333, 0.0, 0.2635], ["H", 0.1667, 0.1667, 0.2635], ["H", 0.3333, 0.5, 0.2635], ["H", 0.5, 0.8333, 0.2635], ["H", 0.5, 0.3333, 0.2635], ["H", 0.6667, 0.6667, 0.2635], ["H", 0.8333, 0.0, 0.2635], ["H", 0.6667, 0.1667, 0.2635], ["H", 0.8333, 0.5, 0.2635], ["H", 0.0, 0.8333, 0.2635], ["H", 0.0, 0.3333, 0.2635], ["Al", 0.9248, 0.2062, 0.8759], ["Al", 0.5603, 0.0932, 0.8886], ["O", 0.8412, 0.5966, 0.761], ["O", 0.4784, 0.6652, 0.6991], ["O", 0.1874, 0.4825, 0.9213], ["O", 0.4502, 0.2276, 0.8075], ["O", 0.3071, 0.4002, 0.8217], ["O", 0.6144, 0.1146, 0.7422], ["O", 0.1838, 0.706, 0.9103], ["O", 0.9772, 0.609, 0.8707], ["Ga", 0.0735, 0.5255, 0.8894], ["Ga", 0.7651, 0.4092, 0.9274], ["O", 0.6018, 0.3336, 0.7552], ["Ga", 0.6612, 0.9925, 0.9443], ["O", 0.8429, 0.0682, 0.7554], ["O", 0.0024, 0.8955, 0.7513], ["Ga", 0.0125, 0.316, 0.9401], ["O", 0.1728, 0.3326, 0.9642], ["O", 0.4804, 0.4918, 0.6502], ["O", 0.3818, 0.0278, 0.9101], ["O", 0.0654, 0.3802, 0.8637], ["Al", 0.6547, 0.5125, 0.7652], ["O", 0.8394, 0.7332, 0.8521], ["O", 0.1405, 0.5742, 0.8139], ["O", 0.5098, 0.5198, 0.7488], ["O", 0.6626, 0.9714, 0.695], ["O", 0.1812, 0.1984, 0.7469], ["Ga", 0.9996, 0.8474, 0.675], ["O", 0.1258, 0.4702, 0.7004], ["O", 0.6621, 0.8318, 0.6501], ["O", 0.9606, 0.4809, 0.6513], ["Ga", 0.3251, 0.3827, 0.7403], ["O", 0.0229, 0.7317, 0.8056], ["O", 0.6219, 0.9727, 0.9038], ["O", 0.333, 0.039, 0.754], ["O", 0.2111, 0.8945, 0.851], ["O", 0.0686, 0.91, 0.9032], ["Al", 0.186, 0.6329, 0.9456], ["O", 0.3157, 0.3505, 0.6981], ["O", 0.1683, 0.8713, 0.6504], ["Ga", 0.6546, 0.9687, 0.7361], ["Ga", 0.0288, 0.8046, 0.8659], ["O", 0.5186, 0.6127, 0.9123], ["O", 0.3529, 0.1823, 0.6494], ["O", 0.9701, 0.1603, 0.6957], ["O", 0.159, 0.0597, 0.8103], ["Ga", 0.679, 0.2294, 0.8343], ["O", 0.6337, 0.5727, 0.8027], ["O", 0.2885, 0.5325, 0.7503], ["Ga", 0.2091, 0.8834, 0.9216], ["O", 0.3512, 0.892, 0.6976], ["O", 0.615, 0.7831, 0.8467], ["O", 0.4738, 0.9926, 0.6498], ["Ga", 0.9739, 0.9954, 0.9223], ["O", 0.819, 0.3676, 0.6991], ["O", 0.7881, 0.8519, 0.9123], ["Ga", 0.3241, 0.8736, 0.738], ["O", 0.6706, 0.3473, 0.9633], ["Ga", 0.6585, 0.6826, 0.6828], ["Al", 0.482, 0.6725, 0.7413], ["Al", 0.3382, 0.0551, 0.829], ["O", 0.0056, 0.0026, 0.9621], ["O", 0.3635, 0.9397, 0.8038], ["Al", 0.3341, 0.0297, 0.6755], ["O", 0.9965, 0.2313, 0.8088], ["O", 0.9158, 0.3873, 0.9137], ["O", 0.5022, 0.5145, 0.9645], ["Ga", 0.939, 0.5424, 0.7955], ["Ga", 0.7097, 0.8872, 0.8784], ["O", 0.1579, 0.362, 0.6504], ["Ga", 0.4394, 0.202, 0.9307], ["Ga", 0.2988, 0.5049, 0.6771], ["O", 0.8425, 0.895, 0.8018], ["O", 0.5725, 0.4486, 0.8578], ["Ga", 0.2047, 0.7732, 0.816], ["O", 0.1655, 0.0104, 0.6951], ["O", 0.4794, 0.2027, 0.6952], ["Ga", 0.6424, 0.2667, 0.7183], ["Al", 0.7226, 0.7419, 0.8241], ["O", 0.8332, 0.164, 0.9624], ["O", 0.3305, 0.1535, 0.9638], ["Ga", 0.1401, 0.1637, 0.703], ["Al", 0.8458, 0.9044, 0.7621], ["Ga", 0.4753, 0.4066, 0.8212], ["O", 0.8145, 0.6691, 0.9618], ["O", 0.4611, 0.8261, 0.7486], ["Al", 0.98, 0.7231, 0.738], ["O", 0.4973, 0.1185, 0.8534], ["O", 0.3473, 0.676, 0.6518], ["Al", 0.827, 0.0016, 0.6742], ["O", 0.8312, 0.8482, 0.6936], ["O", 0.7261, 0.5344, 0.9052], ["Ga", 0.3479, 0.4692, 0.9368], ["O", 0.9769, 0.1678, 0.9119], ["O", 0.9556, 0.6813, 0.6996], ["O", 0.6645, 0.8364, 0.964], ["O", 0.3913, 0.3348, 0.914], ["Ga", 0.6796, 0.6907, 0.9391], ["O", 0.1397, 0.7098, 0.746], ["O", 0.6872, 0.1645, 0.7972], ["O", 0.8366, 0.1601, 0.6504], ["Ga", 0.8652, 0.2194, 0.7788], ["Ga", 0.5194, 0.1504, 0.7751], ["Ga", 0.1758, 0.0453, 0.7687], ["Al", 0.5018, 0.3505, 0.6716], ["Ga", 0.9609, 0.327, 0.6781], ["O", 0.7916, 0.4299, 0.8261], ["Ga", 0.1489, 0.4135, 0.8248], ["O", 0.023, 0.4984, 0.9646], ["O", 0.6102, 0.2494, 0.9104], ["O", 0.9605, 0.4148, 0.7667], ["Ga", 0.9891, 0.0593, 0.8217], ["Ga", 0.1172, 0.524, 0.7392], ["O", 0.6544, 0.5092, 0.6926], ["Al", 0.5401, 0.4753, 0.8948], ["O", 0.9094, 0.0429, 0.8598], ["O", 0.6748, 0.793, 0.7478], ["O", 0.8447, 0.67, 0.6494], ["O", 0.7523, 0.1841, 0.8674], ["Al", 0.8256, 0.5176, 0.6758], ["O", 0.1783, 0.8056, 0.9616], ["O", 0.9731, 0.9898, 0.6494], ["O", 0.662, 0.368, 0.6493], ["Ga", 0.7825, 0.5366, 0.8598], ["O", 0.5168, 0.0032, 0.9637], ["O", 0.3384, 0.6577, 0.9651], ["Ga", 0.4817, 0.8509, 0.6762]]}, "structure_after_r2scan": {"lattice_angstrom": [[9.228, 5.328, 0.0], [-9.228, 5.328, 0.0], [0.0, 0.0, 44.684]], "sites_fractional": [["Si", 0.9915, 0.4963, 0.6144], ["Si", 0.1649, 0.8386, 0.6138], ["Si", 0.9943, 0.9985, 0.6129], ["Si", 0.1626, 0.337, 0.6137], ["Si", 0.3324, 0.668, 0.6141], ["Si", 0.333, 0.1683, 0.6127], ["Si", 0.4943, 0.498, 0.6129], ["Si", 0.6634, 0.8317, 0.6127], ["Si", 0.4949, 0.0003, 0.6129], ["Si", 0.6641, 0.338, 0.613], ["Si", 0.833, 0.6663, 0.6124], ["Si", 0.8305, 0.1651, 0.6134], ["C", 0.1631, 0.6667, 0.6017], ["C", 0.3309, 0.0014, 0.5985], ["C", 0.1638, 0.1681, 0.6006], ["C", 0.3304, 0.5015, 0.5993], ["C", 0.4975, 0.834, 0.5994], ["C", 0.497, 0.3345, 0.5984], ["C", 0.6638, 0.665, 0.5998], ["C", 0.829, 0.999, 0.5987], ["C", 0.6642, 0.1683, 0.6004], ["C", 0.8314, 0.5006, 0.5984], ["C", 0.9978, 0.8341, 0.5988], ["C", 0.9957, 0.333, 0.5994], ["Si", 0.1658, 0.6664, 0.5579], ["Si", 0.3328, 0.0002, 0.5568], ["Si", 0.1661, 0.167, 0.5575], ["Si", 0.3327, 0.5003, 0.5571], ["Si", 0.4994, 0.8333, 0.5571], ["Si", 0.4996, 0.3336, 0.5567], ["Si", 0.6661, 0.666, 0.5571], ["Si", 0.8324, 0.9998, 0.5568], ["Si", 0.6663, 0.167, 0.5574], ["Si", 0.8332, 0.5, 0.5567], ["Si", 0.9998, 0.8334, 0.5569], ["Si", 0.9991, 0.3333, 0.5572], ["C", 0.1667, 0.5, 0.543], ["C", 0.3333, 0.8333, 0.543], ["C", 0.1667, 1.0, 0.543], ["C", 0.3333, 0.3333, 0.543], ["C", 0.5, 0.6667, 0.543], ["C", 0.5, 0.1667, 0.543], ["C", 0.6667, 0.5, 0.543], ["C", 0.8333, 0.8333, 0.543], ["C", 0.6667, 1.0, 0.543], ["C", 0.8333, 0.3333, 0.543], ["C", 0.0, 0.6667, 0.543], ["C", 0.0, 0.1667, 0.543], ["Si", 0.1667, 0.5, 0.5006], ["Si", 0.3333, 0.8333, 0.5006], ["Si", 0.1667, 1.0, 0.5006], ["Si", 0.3333, 0.3333, 0.5006], ["Si", 0.5, 0.6667, 0.5006], ["Si", 0.5, 0.1667, 0.5006], ["Si", 0.6667, 0.5, 0.5006], ["Si", 0.8333, 0.8333, 0.5006], ["Si", 0.6667, 1.0, 0.5006], ["Si", 0.8333, 0.3333, 0.5006], ["Si", 0.0, 0.6667, 0.5006], ["Si", 0.0, 0.1667, 0.5006], ["C", 0.1667, 0.6667, 0.4865], ["C", 0.3333, 0.0, 0.4865], ["C", 0.1667, 0.1667, 0.4865], ["C", 0.3333, 0.5, 0.4865], ["C", 0.5, 0.8333, 0.4865], ["C", 0.5, 0.3333, 0.4865], ["C", 0.6667, 0.6667, 0.4865], ["C", 0.8333, 0.0, 0.4865], ["C", 0.6667, 0.1667, 0.4865], ["C", 0.8333, 0.5, 0.4865], ["C", 0.0, 0.8333, 0.4865], ["C", 0.0, 0.3333, 0.4865], ["Si", 0.1667, 0.6667, 0.4442], ["Si", 0.3333, 0.0, 0.4442], ["Si", 0.1667, 0.1667, 0.4442], ["Si", 0.3333, 0.5, 0.4442], ["Si", 0.5, 0.8333, 0.4442], ["Si", 0.5, 0.3333, 0.4442], ["Si", 0.6667, 0.6667, 0.4442], ["Si", 0.8333, 0.0, 0.4442], ["Si", 0.6667, 0.1667, 0.4442], ["Si", 0.8333, 0.5, 0.4442], ["Si", 0.0, 0.8333, 0.4442], ["Si", 0.0, 0.3333, 0.4442], ["C", 1.0, 0.5, 0.4303], ["C", 0.1667, 0.8333, 0.4303], ["C", 0.0, 0.0, 0.4303], ["C", 0.1667, 0.3333, 0.4303], ["C", 0.3333, 0.6667, 0.4303], ["C", 0.3333, 0.1667, 0.4303], ["C", 0.5, 0.5, 0.4303], ["C", 0.6667, 0.8333, 0.4303], ["C", 0.5, 1.0, 0.4303], ["C", 0.6667, 0.3333, 0.4303], ["C", 0.8333, 0.6667, 0.4303], ["C", 0.8333, 0.1667, 0.4303], ["Si", 1.0, 0.5, 0.3879], ["Si", 0.1667, 0.8333, 0.3879], ["Si", 0.0, 0.0, 0.3879], ["Si", 0.1667, 0.3333, 0.3879], ["Si", 0.3333, 0.6667, 0.3879], ["Si", 0.3333, 0.1667, 0.3879], ["Si", 0.5, 0.5, 0.3879], ["Si", 0.6667, 0.8333, 0.3879], ["Si", 0.5, 1.0, 0.3879], ["Si", 0.6667, 0.3333, 0.3879], ["Si", 0.8333, 0.6667, 0.3879], ["Si", 0.8333, 0.1667, 0.3879], ["C", 0.1667, 0.6667, 0.3738], ["C", 0.3333, 0.0, 0.3738], ["C", 0.1667, 0.1667, 0.3738], ["C", 0.3333, 0.5, 0.3738], ["C", 0.5, 0.8333, 0.3738], ["C", 0.5, 0.3333, 0.3738], ["C", 0.6667, 0.6667, 0.3738], ["C", 0.8333, 0.0, 0.3738], ["C", 0.6667, 0.1667, 0.3738], ["C", 0.8333, 0.5, 0.3738], ["C", 0.0, 0.8333, 0.3738], ["C", 0.0, 0.3333, 0.3738], ["H", 0.1667, 0.6667, 0.3498], ["H", 0.3333, 0.0, 0.3498], ["H", 0.1667, 0.1667, 0.3498], ["H", 0.3333, 0.5, 0.3498], ["H", 0.5, 0.8333, 0.3498], ["H", 0.5, 0.3333, 0.3498], ["H", 0.6667, 0.6667, 0.3498], ["H", 0.8333, 0.0, 0.3498], ["H", 0.6667, 0.1667, 0.3498], ["H", 0.8333, 0.5, 0.3498], ["H", 0.0, 0.8333, 0.3498], ["H", 0.0, 0.3333, 0.3498], ["Si", 0.0055, 0.4991, 0.0009], ["Si", 0.171, 0.8295, 0.9987], ["Si", 0.0039, 0.9992, 0.9982], ["Si", 0.1715, 0.3303, 0.001], ["Si", 0.3391, 0.6656, 0.0016], ["Si", 0.336, 0.1635, 0.9996], ["Si", 0.5015, 0.5004, 0.0011], ["Si", 0.668, 0.833, 0.0015], ["Si", 0.504, 0.0003, 0.0001], ["Si", 0.6704, 0.3367, 0.9994], ["Si", 0.8329, 0.6672, 0.9981], ["Si", 0.8348, 0.1658, 0.0002], ["C", 0.1704, 0.6657, 0.0146], ["C", 0.3355, 0.997, 0.0134], ["C", 0.1693, 0.1636, 0.0139], ["C", 0.335, 0.4977, 0.0152], ["C", 0.5031, 0.8341, 0.0148], ["C", 0.5021, 0.3328, 0.0137], ["C", 0.6688, 0.667, 0.0144], ["C", 0.8365, 1.0, 0.0136], ["C", 0.6699, 0.1688, 0.0138], ["C", 0.838, 0.5022, 0.0129], ["C", 0.0033, 0.8319, 0.0121], ["C", 0.0023, 0.3305, 0.0139], ["Si", 0.1671, 0.6669, 0.0565], ["Si", 0.3333, 0.999, 0.0559], ["Si", 0.167, 0.1657, 0.0561], ["Si", 0.3334, 0.4993, 0.0568], ["Si", 0.5004, 0.8336, 0.0567], ["Si", 0.5001, 0.3329, 0.0561], ["Si", 0.6672, 0.6668, 0.0564], ["Si", 0.8341, 0.0001, 0.0561], ["Si", 0.6671, 0.1672, 0.0561], ["Si", 0.8341, 0.5007, 0.0558], ["Si", 0.0007, 0.833, 0.0554], ["Si", 1.0, 0.3324, 0.0564], ["C", 0.1667, 0.5, 0.0703], ["C", 0.3333, 0.8333, 0.0703], ["C", 0.1667, 1.0, 0.0703], ["C", 0.3333, 0.3333, 0.0703], ["C", 0.5, 0.6667, 0.0703], ["C", 0.5, 0.1667, 0.0703], ["C", 0.6667, 0.5, 0.0703], ["C", 0.8333, 0.8333, 0.0703], ["C", 0.6667, 1.0, 0.0703], ["C", 0.8333, 0.3333, 0.0703], ["C", 0.0, 0.6667, 0.0703], ["C", 0.0, 0.1667, 0.0703], ["Si", 0.1667, 0.5, 0.1127], ["Si", 0.3333, 0.8333, 0.1127], ["Si", 0.1667, 1.0, 0.1127], ["Si", 0.3333, 0.3333, 0.1127], ["Si", 0.5, 0.6667, 0.1127], ["Si", 0.5, 0.1667, 0.1127], ["Si", 0.6667, 0.5, 0.1127], ["Si", 0.8333, 0.8333, 0.1127], ["Si", 0.6667, 1.0, 0.1127], ["Si", 0.8333, 0.3333, 0.1127], ["Si", 0.0, 0.6667, 0.1127], ["Si", 0.0, 0.1667, 0.1127], ["C", 0.1667, 0.6667, 0.1268], ["C", 0.3333, 0.0, 0.1268], ["C", 0.1667, 0.1667, 0.1268], ["C", 0.3333, 0.5, 0.1268], ["C", 0.5, 0.8333, 0.1268], ["C", 0.5, 0.3333, 0.1268], ["C", 0.6667, 0.6667, 0.1268], ["C", 0.8333, 0.0, 0.1268], ["C", 0.6667, 0.1667, 0.1268], ["C", 0.8333, 0.5, 0.1268], ["C", 0.0, 0.8333, 0.1268], ["C", 0.0, 0.3333, 0.1268], ["Si", 0.1667, 0.6667, 0.1691], ["Si", 0.3333, 0.0, 0.1691], ["Si", 0.1667, 0.1667, 0.1691], ["Si", 0.3333, 0.5, 0.1691], ["Si", 0.5, 0.8333, 0.1691], ["Si", 0.5, 0.3333, 0.1691], ["Si", 0.6667, 0.6667, 0.1691], ["Si", 0.8333, 0.0, 0.1691], ["Si", 0.6667, 0.1667, 0.1691], ["Si", 0.8333, 0.5, 0.1691], ["Si", 0.0, 0.8333, 0.1691], ["Si", 0.0, 0.3333, 0.1691], ["C", 1.0, 0.5, 0.183], ["C", 0.1667, 0.8333, 0.183], ["C", 0.0, 0.0, 0.183], ["C", 0.1667, 0.3333, 0.183], ["C", 0.3333, 0.6667, 0.183], ["C", 0.3333, 0.1667, 0.183], ["C", 0.5, 0.5, 0.183], ["C", 0.6667, 0.8333, 0.183], ["C", 0.5, 1.0, 0.183], ["C", 0.6667, 0.3333, 0.183], ["C", 0.8333, 0.6667, 0.183], ["C", 0.8333, 0.1667, 0.183], ["Si", 1.0, 0.5, 0.2254], ["Si", 0.1667, 0.8333, 0.2254], ["Si", 0.0, 0.0, 0.2254], ["Si", 0.1667, 0.3333, 0.2254], ["Si", 0.3333, 0.6667, 0.2254], ["Si", 0.3333, 0.1667, 0.2254], ["Si", 0.5, 0.5, 0.2254], ["Si", 0.6667, 0.8333, 0.2254], ["Si", 0.5, 1.0, 0.2254], ["Si", 0.6667, 0.3333, 0.2254], ["Si", 0.8333, 0.6667, 0.2254], ["Si", 0.8333, 0.1667, 0.2254], ["C", 0.1667, 0.6667, 0.2395], ["C", 0.3333, 0.0, 0.2395], ["C", 0.1667, 0.1667, 0.2395], ["C", 0.3333, 0.5, 0.2395], ["C", 0.5, 0.8333, 0.2395], ["C", 0.5, 0.3333, 0.2395], ["C", 0.6667, 0.6667, 0.2395], ["C", 0.8333, 0.0, 0.2395], ["C", 0.6667, 0.1667, 0.2395], ["C", 0.8333, 0.5, 0.2395], ["C", 0.0, 0.8333, 0.2395], ["C", 0.0, 0.3333, 0.2395], ["H", 0.1667, 0.6667, 0.2635], ["H", 0.3333, 0.0, 0.2635], ["H", 0.1667, 0.1667, 0.2635], ["H", 0.3333, 0.5, 0.2635], ["H", 0.5, 0.8333, 0.2635], ["H", 0.5, 0.3333, 0.2635], ["H", 0.6667, 0.6667, 0.2635], ["H", 0.8333, 0.0, 0.2635], ["H", 0.6667, 0.1667, 0.2635], ["H", 0.8333, 0.5, 0.2635], ["H", 0.0, 0.8333, 0.2635], ["H", 0.0, 0.3333, 0.2635], ["Al", 0.9319, 0.1982, 0.8757], ["Al", 0.5653, 0.0821, 0.8886], ["O", 0.8432, 0.5827, 0.7603], ["O", 0.4805, 0.6549, 0.6988], ["O", 0.1971, 0.479, 0.9209], ["O", 0.4546, 0.2179, 0.8076], ["O", 0.3143, 0.3912, 0.8245], ["O", 0.6151, 0.1021, 0.7421], ["O", 0.1886, 0.7019, 0.9105], ["O", 0.9906, 0.6026, 0.8695], ["Ga", 0.0843, 0.5196, 0.8892], ["Ga", 0.7743, 0.3991, 0.9279], ["O", 0.6021, 0.3203, 0.7551], ["Ga", 0.6622, 0.9934, 0.9444], ["O", 0.8448, 0.0568, 0.7554], ["O", 0.0028, 0.8828, 0.7507], ["Ga", 0.0176, 0.3087, 0.9399], ["O", 0.1758, 0.3294, 0.964], ["O", 0.4806, 0.4862, 0.6503], ["O", 0.3861, 0.0229, 0.9094], ["O", 0.0721, 0.3719, 0.8635], ["Al", 0.657, 0.4997, 0.7648], ["O", 0.8492, 0.7225, 0.8513], ["O", 0.15, 0.5657, 0.8129], ["O", 0.5127, 0.5086, 0.7486], ["O", 0.6645, 0.9652, 0.695], ["O", 0.1837, 0.1874, 0.7462], ["Ga", 0.9998, 0.8394, 0.6746], ["O", 0.1295, 0.4628, 0.6997], ["O", 0.6618, 0.8307, 0.6499], ["O", 0.9598, 0.4747, 0.651], ["Ga", 0.3293, 0.3713, 0.7395], ["O", 0.0323, 0.7229, 0.8032], ["O", 0.6231, 0.9595, 0.9038], ["O", 0.3335, 0.0253, 0.7539], ["O", 0.216, 0.8858, 0.85], ["O", 0.0746, 0.9048, 0.903], ["Al", 0.1895, 0.6287, 0.9457], ["O", 0.3177, 0.3406, 0.6974], ["O", 0.1688, 0.8665, 0.65], ["Ga", 0.6557, 0.9564, 0.736], ["Ga", 0.0369, 0.7968, 0.8665], ["O", 0.5279, 0.6051, 0.9116], ["O", 0.3544, 0.1765, 0.6493], ["O", 0.9722, 0.1534, 0.6954], ["O", 0.1627, 0.0508, 0.8095], ["Ga", 0.6855, 0.22, 0.8342], ["O", 0.6385, 0.5623, 0.8022], ["O", 0.2905, 0.5193, 0.7498], ["Ga", 0.2152, 0.8799, 0.9222], ["O", 0.3538, 0.8841, 0.697], ["O", 0.623, 0.7713, 0.8471], ["O", 0.4739, 0.9878, 0.6494], ["Ga", 0.9773, 0.9865, 0.9225], ["O", 0.8199, 0.3585, 0.6987], ["O", 0.7935, 0.8422, 0.9122], ["Ga", 0.3255, 0.8619, 0.7371], ["O", 0.6679, 0.347, 0.963], ["Ga", 0.6601, 0.6735, 0.6827], ["Al", 0.4833, 0.6606, 0.7409], ["Al", 0.346, 0.0464, 0.8291], ["O", 0.0065, 0.0007, 0.9622], ["O", 0.3743, 0.9331, 0.8039], ["Al", 0.3353, 0.0215, 0.6749], ["O", 0.0031, 0.2222, 0.8085], ["O", 0.9251, 0.3805, 0.9132], ["O", 0.5029, 0.5167, 0.9646], ["Ga", 0.9445, 0.5317, 0.7948], ["Ga", 0.7148, 0.8775, 0.8786], ["O", 0.1581, 0.3578, 0.6501], ["Ga", 0.4537, 0.1946, 0.9324], ["Ga", 0.3033, 0.4984, 0.6761], ["O", 0.8459, 0.8839, 0.8016], ["O", 0.5823, 0.4415, 0.8574], ["Ga", 0.2118, 0.7646, 0.815], ["O", 0.1666, 0.0017, 0.6948], ["O", 0.4811, 0.194, 0.695], ["Ga", 0.6437, 0.2549, 0.718], ["Al", 0.7291, 0.7301, 0.8241], ["O", 0.8346, 0.1639, 0.9621], ["O", 0.3323, 0.1506, 0.9635], ["Ga", 0.1411, 0.1548, 0.7024], ["Al", 0.8473, 0.8927, 0.7619], ["Ga", 0.4819, 0.3971, 0.8214], ["O", 0.814, 0.6669, 0.9618], ["O", 0.461, 0.8133, 0.7481], ["Al", 0.9816, 0.7108, 0.7374], ["O", 0.5046, 0.1118, 0.8536], ["O", 0.3497, 0.6713, 0.6515], ["Al", 0.828, 0.9953, 0.6738], ["O", 0.8311, 0.8404, 0.6932], ["O", 0.7378, 0.5184, 0.9035], ["Ga", 0.3534, 0.4579, 0.9358], ["O", 0.9835, 0.1603, 0.9117], ["O", 0.9557, 0.6722, 0.6991], ["O", 0.6653, 0.8372, 0.9638], ["O", 0.4072, 0.3285, 0.9144], ["Ga", 0.6776, 0.6898, 0.9405], ["O", 0.1414, 0.6975, 0.7448], ["O", 0.6924, 0.155, 0.7972], ["O", 0.8384, 0.1551, 0.6502], ["Ga", 0.8698, 0.2087, 0.7787], ["Ga", 0.5209, 0.1364, 0.7751], ["Ga", 0.1764, 0.0331, 0.768], ["Al", 0.5016, 0.3423, 0.6715], ["Ga", 0.9646, 0.3215, 0.6772], ["O", 0.8002, 0.4206, 0.8259], ["Ga", 0.1559, 0.4049, 0.8247], ["O", 0.0252, 0.4957, 0.9641], ["O", 0.6239, 0.2296, 0.913], ["O", 0.9647, 0.403, 0.7663], ["Ga", 0.9931, 0.0482, 0.8214], ["Ga", 0.1203, 0.5122, 0.7387], ["O", 0.6549, 0.5005, 0.6926], ["Al", 0.5532, 0.4692, 0.8947], ["O", 0.9149, 0.0342, 0.8596], ["O", 0.6762, 0.7822, 0.7475], ["O", 0.8437, 0.6645, 0.6493], ["O", 0.7584, 0.1735, 0.8673], ["Al", 0.8253, 0.5086, 0.6752], ["O", 0.1789, 0.8028, 0.9617], ["O", 0.9724, 0.9833, 0.6493], ["O", 0.6621, 0.3634, 0.649], ["Ga", 0.7936, 0.5269, 0.8598], ["O", 0.5177, 0.0043, 0.9636], ["O", 0.3417, 0.6604, 0.9652], ["Ga", 0.4863, 0.8469, 0.675]]}, "definitions": "The barrier for holes is the channel's valence edge less the insulator's, and that for electrons is the insulator's conduction edge less the channel's. By our own rule, the glass's valence edge passes over one filled level for every 20 anions, which in oxides usually puts it 0.2 to 0.7 eV under the highest, and with nitrogen can put it further. Its conduction edge passes over up to as many empty levels that are spread over fewer than ten atoms.", "run_times": ["r²SCAN and HSE06 on the channel's crystal (8 atoms): 8 s on 16 vCPUs (Intel Xeon).", "melt, quench and vibrations of the glass with PET-MAD, 6 runs (125 atoms): 1,262 to 3,240 s each on 4 vCPUs (AMD EPYC, Intel Xeon).", "r²SCAN relaxation of the glass in the DFT code, 6 runs (125 atoms): 113 to 561 s each on 16 vCPUs (AMD EPYC, Intel Xeon).", "levels of the glass in the DFT code, once with HSE06 and twice with dielectric-dependent PBE0, 6 runs (125 atoms): 274 to 1,217 s each on 16 vCPUs (AMD EPYC, Intel Xeon).", "melt and quench of the insulator on the channel with PET-MAD, 10 runs (295 atoms): 711 to 2,406 s each on 16 vCPUs (AMD EPYC, Intel Xeon).", "r²SCAN relaxation of the stack in the DFT code, 10 runs (391 atoms): 195 to 609 s each on 16 vCPUs (AMD EPYC, Intel Xeon)."]}